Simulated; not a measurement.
{"formula": "Rb3Ag2SnCl9", "space_group": "P-3m1", "property": "optical response and colour of a metal", "method": {"name": "r²SCAN+rVV10", "program": "dft", "known_error": "In our tests on 21 metals, its reflectance near 633 nm missed the measured one by 4 percentage points in the median, but by 19 to 28 in copper, TiN and AuAl₂, and in an earlier test by 38 in VN."}, "notes": ["The spectrum is that of independent particles, without local fields or spin–orbit coupling. The free electrons' damping isn't calculated, but taken as 0.1 eV. The transitions between bands are smeared by 0.1 eV, and their lifetimes, which would smooth peaks and dips, are left out.", "A reflectance is a flat surface's at normal incidence, and the colour is that of its mirror reflection in daylight. They and ε are means over polarisations. The film is free-standing and has that mean ε, and the sunlight is AM1.5G. The sphere is far smaller than the wavelength, and a value for a range is a mean over photon energy.", "The remaining notes are on the crystal's structure and ground state.", "r²SCAN+rVV10 puts Cu's and Ag's filled d levels too high, so such a compound's gap is typically 1 to 2 eV too narrow, and can close."], "caution": "Some of these results are doubtful; see the notes after them.", "values": {"unscreened_plasma_energy_of_free_electrons_eV": null, "polarisation_of_plasmon_and_onset": "none, as they are those of the mean ε", "lowest_plasmon_eV": null, "interband_onset_eV": 0.86, "reflectance_percent": {"450 nm": 12, "550 nm": 13, "633 nm": 10, "650 nm": 10}, "permittivity_at_633_nm": {"ε1": 3.5, "ε2": 1.1}, "interband_ε2": {"0.5 eV": 0.96, "0.75 eV": 0.98, "1 eV": 1.0, "1.25 eV": 1.3, "1.5 eV": 1.8, "2 eV": 1.1, "3 eV": 1.5, "5 eV": 1.4}, "colour_CIELAB": {"L*": 42, "a*": -5, "b*": 1, "C*": 5}, "sunlight_absorbed_by_an_opaque_piece_percent": 88, "daylight_through_a_10_nm_film_percent": 84, "width_of_hyperbolic_range_eV": 0.0, "absorption_of_a_small_sphere_in_water_um2_per_um3": {"400 to 700 nm": 8.3, "700 to 1350 nm": 3.6}, "mean_interband_ε2_from_800_to_2500_nm": 1.2}, "structure": {"cell": {"a": 7.311, "c": 8.999}, "sites": [["Rb", "1a", 0, 0, 0], ["Rb", "2d", "1/3", "2/3", 0.2886], ["Ag", "2d", "1/3", "2/3", 0.8367], ["Sn", "1b", 0, 0, 0.5], ["Cl", "3e", 0.5, 0, 0], ["Cl", "6i", 0.1597, 0.8403, 0.6583]], "relaxed_in": "r²SCAN+rVV10", "starting_structure": "a calculated one from the Alexandria database"}, "ground_state": {"method": "r²SCAN+rVV10", "program": "dft", "energy_above_hull_meV_per_atom": 49, "magnetic_order": "none"}, "notes_on_the_results": {"notes": ["In this method it is a semimetal, whose few free carriers depend on how the Fermi level is smeared. Their plasma energy comes out about 0.4 eV (0.5 across c and 0.4 along c), which is too rough to count as a value, and the plasmon gets none either.", "Up to 8 eV, the mean ε₂ of the transitions between bands has local peaks of 1.9 at 1.6 eV, 2.0 at 2.7 eV, 2.0 at 5.7 eV and 2.2 at 7.1 eV. It first reaches 1 at 0.86 eV.", "At 633 nm, depending on the polarisation, it reflects 9% across c and 13% along c, a contrast of 3 points by the unrounded values.", "Between 0.5 and 5 eV, a small sphere of it in water absorbs with its most prominent peak at 2.84 eV, where its cross-section for each volume is 13 μm² per μm³ and ε is 2.0 + 2.0i for the polarisation that absorbs most. The sphere's plasmon needs ε₁ near −3.5 and a small ε₂."]}, "run_times": {"this_property": ["r²SCAN+rVV10 single point with independent-particle optics (15 atoms, 144 k-points, 186 bands, k·p interpolation between the k-points): 48 s on 16 vCPUs (Intel Xeon)."]}}